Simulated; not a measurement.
{"material": "amorphous SiO₂/largely crystalline HfO₂ with an oxide layer of 50% Ba and 50% Ta", "family": "dipole layers between amorphous silica and largely crystalline hafnia", "design": {"dopant": "Ta", "codopant": "Ba", "share": 50}, "added_cations_1e14_per_cm2": {"Ba": 3.63, "Ta": 3.63}, "method": "Learned potentials made this structure. NEP89 quenched the two films, and PET-MAD relaxed them, and then, with every mass set to 25 u, melted the middle of the stack at 5000 K, held it at 3200 K for 4.5 ps, cooled it to 1400 K in 9 ps and then to 100 K, and relaxed it. r²SCAN at 500 eV (PAW, Γ point, dipole correction) then relaxed it for up to 12 steps, towards 0.12 eV/Å. Atoms tagged 0 stayed where the potentials put them, and those tagged 2 moved as one body. The undoped stacks' and crystalline oxides' values were calculated beforehand in the DFT code, with the same PAW files. A threshold shift is the vacuum step of a blank, which is the same stack with a layer of HfO₂, less this stack's.", "check_against_measurements": "This method missed its check: for six elements, differences between mean shifts were 0.32 V off, where 0.25 was allowed and predicting no change gives 0.44. That supports a large change's direction, and not its size. The other quantities are unchecked. No measured shift was compared for Ba.", "limits": "There is no silicon channel, gate metal or fixed charge, and the layer was put at the interface by hand. The potentials have no explicit long-range electrostatics. PET-MAD's energies favour large dipoles more than r²SCAN's do, so it probably exaggerates differences between layers. The slab's free faces can set its gap. The melt's height is fixed by an assumed volume for each oxide, which the added thickness mostly repeats.", "note": "This is one small glass. Its step scatters from glass to glass by 0.6 to 1.2 V, depending on the layer, so only the mean of many is a prediction. A state's shares are as the DFT code divides it among the atoms, and another division would give other shares.", "zero_of_the_shifts": "The blank only adds HfO₂ to HfO₂, which should shift nothing, yet its vacuum step lies 0.26 ± 0.05 V from that of the stack with no layer, for an unknown cause. So the zero of these shifts is unsure by about that much, and those from the blank were mostly more negative than the measured ones.", "threshold_shift_of_all_cells_V": {"mean": -0.731, "standard_error": 0.082, "cells": 128, "mean_from_the_stack_with_no_layer": -0.466}, "r2SCAN": {"vacuum_step_hafnia_less_silica_eV": -1.042, "slab_gap_eV": 4.239, "highest_filled_state_shares": {"O": 0.94, "Si": 0.01, "Hf": 0.03, "Ta": 0.0, "Ba": 0.01}, "lowest_empty_state_shares": {"O": 0.36, "Si": 0.03, "Hf": 0.02, "Ta": 0.58, "Ba": 0.01}, "threshold_shift_V": -0.373, "largest_force_left_eV_per_angstrom": 0.035, "dopants": {"Ba": {"effective_coordination_number": 5.91, "oxygen_bond_angstrom": 2.735, "share_of_its_oxygens_on_Si": 0.45, "share_of_its_oxygens_on_Hf": 0.4}, "Ta": {"effective_coordination_number": 4.67, "oxygen_bond_angstrom": 1.919, "share_of_its_oxygens_on_Si": 0.33, "share_of_its_oxygens_on_Hf": 0.52}}, "Si_O_Si_bridges": 43, "oxygens_on_one_Si": 10, "O_O_bonds": 0}, "structure_from_the_learned_potentials": {"cell_angstrom": [10.5, 10.5, 30.0], "elements": "O O O O O Si Si O Si Si Si O Si Si O O O Si O Si Si O O Si Si Si O O O O O Si O O O O O O O O Si O O O Si O O O O O O O O Si O O O Si Si O Si Si Si O Si O Si O O O O O Hf O O O Hf O Hf O O O O O O O Hf O O O Hf Hf O O O O Hf O O O O O O Hf Hf O Hf O Hf O O Hf O O Hf Hf O O Hf O Hf O Hf O Hf O Hf O O Hf O Hf O O Hf O O O O O O O Hf Hf Ta O Ta Ba Ba Ba O O Ta O O O O O Ba O O O Ta O O O", "tags": "1010110000001111001011010011000100110011101000010101110010110100101101102112222212121122122122212121111111122221112221122112111222121212212112111111111111111111111111", "positions_angstrom": [[0.09, 8.251, 11.632], [6.463, 9.793, 5.424], [8.627, 6.66, 12.184], [7.145, 3.904, 5.805], [5.509, 2.648, 14.079], [9.293, 0.842, 9.155], [5.062, 9.721, 6.262], [4.737, 3.018, 6.348], [2.286, 0.317, 6.342], [1.471, 7.931, 7.611], [6.609, 5.971, 8.697], [3.157, 4.156, 8.078], [2.16, 5.587, 12.089], [10.088, 7.168, 12.724], [1.231, 8.226, 9.222], [2.593, 4.344, 13.153], [5.326, 6.929, 8.323], [5.747, 4.28, 6.54], [0.665, 5.924, 12.557], [3.699, 2.698, 7.538], [0.612, 9.148, 10.412], [4.458, 2.887, 11.468], [3.79, 0.089, 5.706], [2.084, 4.264, 14.838], [8.681, 3.822, 6.373], [6.807, 9.943, 8.692], [9.853, 10.046, 9.925], [4.802, 8.804, 12.308], [4.597, 8.189, 6.153], [6.177, 4.528, 8.091], [0.676, 4.201, 8.717], [3.952, 1.902, 10.261], [8.748, 3.639, 7.993], [8.982, 10.395, 5.485], [10.03, 7.702, 14.228], [6.881, 5.896, 10.286], [1.889, 9.407, 7.054], [8.011, 6.479, 7.977], [9.703, 2.215, 9.944], [7.665, 0.778, 9.116], [2.143, 4.0, 9.376], [4.516, 2.015, 8.757], [8.361, 3.628, 15.746], [9.978, 0.842, 7.701], [9.97, 1.032, 6.086], [5.452, 10.163, 7.801], [8.366, 7.775, 5.662], [2.402, 2.508, 10.044], [2.732, 6.909, 7.359], [1.692, 10.179, 11.081], [0.962, 0.732, 5.478], [3.179, 6.791, 12.348], [4.394, 0.408, 10.708], [3.598, 8.114, 13.187], [9.45, 2.54, 5.726], [2.49, 1.681, 7.215], [6.616, 0.143, 12.349], [7.912, 9.303, 6.003], [5.565, 9.96, 11.371], [6.328, 9.251, 10.079], [9.066, 6.73, 6.717], [7.996, 5.363, 11.38], [4.341, 6.862, 7.013], [4.889, 5.607, 6.108], [1.807, 10.497, 12.68], [9.337, 5.275, 6.035], [9.706, 3.725, 9.285], [2.326, 9.101, 13.397], [0.046, 7.358, 7.047], [2.33, 5.085, 10.57], [9.2, 4.709, 10.446], [7.828, 9.237, 7.637], [9.598, 9.371, 23.036], [1.242, 0.382, 19.123], [9.398, 2.399, 20.871], [0.211, 0.621, 22.756], [6.929, 7.62, 24.127], [5.778, 2.371, 24.566], [4.338, 2.369, 23.046], [2.97, 9.362, 24.508], [9.399, 9.623, 20.844], [0.526, 5.871, 24.572], [4.971, 6.243, 16.853], [5.778, 5.874, 24.566], [3.802, 8.95, 17.131], [6.859, 2.387, 20.595], [6.93, 4.121, 24.132], [2.969, 5.866, 24.52], [3.658, 9.413, 20.755], [0.211, 4.119, 22.759], [9.595, 2.371, 23.039], [2.997, 7.461, 20.404], [2.933, 0.619, 22.561], [5.458, 4.119, 22.75], [2.97, 2.361, 24.525], [9.519, 7.577, 18.49], [9.597, 5.871, 23.035], [1.644, 5.883, 20.792], [0.526, 2.368, 24.576], [7.894, 7.116, 15.797], [0.202, 2.196, 17.129], [9.06, 0.751, 18.808], [4.142, 2.374, 20.899], [5.428, 2.527, 19.196], [9.685, 7.55, 16.303], [2.871, 6.519, 18.386], [10.25, 9.355, 19.074], [5.46, 7.617, 22.741], [4.341, 5.867, 23.045], [2.936, 7.607, 22.56], [8.217, 2.375, 24.504], [4.946, 5.755, 18.728], [2.65, 5.564, 15.532], [1.193, 8.092, 19.706], [1.678, 7.616, 24.145], [1.676, 4.116, 24.152], [8.186, 4.121, 22.547], [6.626, 9.57, 17.194], [2.645, 4.142, 20.438], [8.186, 0.625, 22.547], [6.927, 0.622, 24.129], [9.393, 5.625, 20.678], [2.861, 0.759, 20.408], [8.217, 9.372, 24.497], [0.268, 6.115, 19.274], [7.972, 0.669, 15.32], [7.964, 0.642, 20.552], [2.934, 4.109, 22.568], [0.527, 9.369, 24.573], [4.343, 9.367, 23.038], [6.708, 1.764, 17.789], [1.678, 0.617, 24.147], [9.119, 3.677, 18.586], [0.214, 7.622, 22.751], [8.142, 4.057, 20.33], [5.778, 9.371, 24.559], [8.218, 5.875, 24.499], [4.967, 7.669, 19.407], [8.188, 7.619, 22.544], [6.495, 4.528, 19.216], [4.145, 5.714, 20.83], [5.456, 0.621, 22.744], [0.179, 2.287, 19.222], [5.131, 9.488, 18.609], [3.144, 7.242, 16.524], [10.309, 5.692, 17.118], [9.881, 3.866, 16.652], [8.342, 1.97, 13.036], [1.486, 0.182, 15.911], [6.468, 5.127, 14.942], [2.914, 2.882, 15.033], [3.161, 0.936, 13.017], [3.92, 2.619, 13.31], [7.442, 4.362, 12.475], [0.521, 4.016, 15.05], [1.616, 2.361, 20.692], [6.485, 10.12, 19.932], [0.577, 0.62, 13.445], [6.661, 8.957, 14.496], [9.578, 9.615, 16.977], [1.094, 4.152, 19.023], [4.176, 0.844, 18.821], [7.901, 0.43, 17.104], [3.966, 3.916, 18.803], [1.406, 7.945, 16.379], [4.14, 7.733, 14.661]]}, "structure_after_r2SCAN": {"cell_angstrom": [10.5, 10.5, 30.0], "elements": "O O O O O Si Si O Si Si Si O Si Si O O O Si O Si Si O O Si Si Si O O O O O Si O O O O O O O O Si O O O Si O O O O O O O O Si O O O Si Si O Si Si Si O Si O Si O O O O O Hf O O O Hf O Hf O O O O O O O Hf O O O Hf Hf O O O O Hf O O O O O O Hf Hf O Hf O Hf O O Hf O O Hf Hf O O Hf O Hf O Hf O Hf O Hf O O Hf O Hf O O Hf O O O O O O O Hf Hf Ta O Ta Ba Ba Ba O O Ta O O O O O Ba O O O Ta O O O", "tags": "1010110000001111001011010011000100110011101000010101110010110100101101102112222212121122122122212121111111122221112221122112111222121212212112111111111111111111111111", "positions_angstrom": [[0.053, 8.187, 11.539], [6.463, 9.793, 5.424], [8.627, 6.587, 12.185], [7.145, 3.904, 5.805], [5.604, 2.484, 14.007], [9.287, 0.843, 9.15], [5.062, 9.721, 6.262], [4.737, 3.018, 6.348], [2.286, 0.317, 6.342], [1.471, 7.931, 7.611], [6.609, 5.971, 8.697], [3.157, 4.156, 8.078], [2.206, 5.52, 12.011], [10.13, 7.074, 12.622], [1.235, 8.223, 9.204], [2.663, 4.257, 13.02], [5.326, 6.929, 8.323], [5.747, 4.28, 6.54], [0.689, 5.828, 12.426], [3.699, 2.698, 7.538], [0.601, 9.136, 10.38], [4.484, 2.841, 11.427], [3.79, 0.089, 5.706], [2.15, 4.193, 14.668], [8.681, 3.822, 6.373], [6.807, 9.943, 8.692], [9.841, 10.048, 9.921], [4.801, 8.75, 12.195], [4.597, 8.189, 6.153], [6.177, 4.528, 8.091], [0.676, 4.201, 8.717], [3.938, 1.871, 10.243], [8.748, 3.639, 7.993], [8.982, 10.395, 5.485], [10.147, 7.632, 14.106], [6.874, 5.905, 10.282], [1.889, 9.407, 7.054], [8.011, 6.479, 7.977], [9.704, 2.216, 9.938], [7.659, 0.785, 9.108], [2.145, 3.969, 9.352], [4.516, 2.015, 8.757], [8.475, 3.437, 15.465], [9.978, 0.842, 7.701], [9.97, 1.032, 6.086], [5.452, 10.163, 7.801], [8.366, 7.775, 5.662], [2.387, 2.477, 10.024], [2.732, 6.909, 7.359], [1.694, 10.144, 11.047], [0.962, 0.732, 5.478], [3.195, 6.741, 12.264], [4.366, 0.36, 10.643], [3.626, 8.059, 13.09], [9.45, 2.54, 5.726], [2.49, 1.681, 7.215], [6.593, 0.123, 12.276], [7.912, 9.303, 6.003], [5.547, 9.934, 11.308], [6.34, 9.212, 10.048], [9.066, 6.73, 6.717], [7.993, 5.322, 11.336], [4.341, 6.862, 7.013], [4.889, 5.607, 6.108], [1.833, 10.432, 12.648], [9.337, 5.275, 6.035], [9.713, 3.721, 9.272], [2.337, 9.014, 13.325], [0.046, 7.358, 7.047], [2.395, 5.076, 10.489], [9.211, 4.731, 10.402], [7.828, 9.237, 7.637], [9.739, 9.227, 22.744], [1.376, 0.246, 18.828], [9.535, 2.262, 20.591], [0.352, 0.478, 22.464], [7.071, 7.477, 23.835], [5.919, 2.227, 24.274], [4.48, 2.225, 22.755], [3.111, 9.219, 24.217], [9.54, 9.494, 20.568], [0.667, 5.728, 24.28], [5.049, 6.111, 16.616], [5.92, 5.731, 24.274], [3.859, 8.862, 16.955], [6.992, 2.247, 20.298], [7.072, 3.978, 23.84], [3.11, 5.722, 24.228], [3.814, 9.283, 20.445], [0.353, 3.976, 22.468], [9.737, 2.228, 22.747], [3.128, 7.327, 20.134], [3.074, 0.476, 22.269], [5.6, 3.975, 22.458], [3.111, 2.218, 24.233], [9.616, 7.424, 18.298], [9.738, 5.728, 22.743], [1.78, 5.743, 20.536], [0.668, 2.225, 24.284], [8.008, 6.922, 15.599], [0.352, 2.089, 16.859], [9.191, 0.628, 18.528], [4.277, 2.232, 20.614], [5.551, 2.387, 18.913], [9.779, 7.398, 16.129], [2.992, 6.372, 18.169], [10.383, 9.206, 18.813], [5.601, 7.474, 22.449], [4.482, 5.724, 22.754], [3.077, 7.463, 22.268], [8.358, 2.231, 24.212], [5.088, 5.611, 18.49], [2.666, 5.526, 15.327], [1.33, 7.964, 19.441], [1.82, 7.473, 23.854], [1.818, 3.972, 23.86], [8.327, 3.977, 22.255], [6.709, 9.393, 16.916], [2.775, 4.004, 20.156], [8.327, 0.482, 22.255], [7.068, 0.478, 23.838], [9.53, 5.47, 20.414], [2.997, 0.623, 20.12], [8.359, 9.228, 24.205], [0.403, 5.978, 19.03], [8.07, 0.476, 15.081], [8.11, 0.517, 20.272], [3.075, 3.965, 22.276], [0.669, 9.225, 24.281], [4.484, 9.224, 22.746], [6.807, 1.612, 17.507], [1.82, 0.473, 23.856], [9.23, 3.521, 18.318], [0.355, 7.478, 22.46], [8.268, 3.914, 20.061], [5.92, 9.227, 24.268], [8.359, 5.731, 24.207], [5.109, 7.525, 19.152], [8.33, 7.475, 22.252], [6.641, 4.4, 18.93], [4.279, 5.566, 20.551], [5.598, 0.477, 22.453], [0.314, 2.15, 18.948], [5.253, 9.343, 18.373], [3.236, 7.141, 16.349], [10.416, 5.542, 16.893], [9.971, 3.724, 16.408], [8.425, 1.902, 12.945], [1.713, 0.056, 15.852], [6.562, 4.974, 14.805], [3.025, 2.86, 14.962], [3.212, 0.827, 13.004], [4.006, 2.503, 13.267], [7.433, 4.273, 12.372], [0.588, 3.917, 14.797], [1.753, 2.218, 20.403], [6.644, 9.99, 19.639], [0.616, 0.564, 13.413], [6.831, 8.771, 14.229], [9.657, 9.448, 16.76], [1.219, 4.017, 18.758], [4.303, 0.716, 18.542], [7.99, 0.25, 16.859], [4.098, 3.781, 18.523], [1.489, 7.837, 16.259], [4.224, 7.679, 14.533]]}, "run_times": ["melt and quench of 2 cells with the learned potential PET-MAD, 64 runs (166 atoms): 1,967 to 9,373 s each on 4 vCPUs (AMD EPYC, Intel Xeon).", "r²SCAN relaxation, 128 runs (166 atoms): 128 to 1,095 s each on 16 vCPUs (AMD EPYC, Intel Xeon).", "HSE06 single point, 4 runs (166 atoms): 546 to 1,048 s each on 16 vCPUs (AMD EPYC, Intel Xeon)."]}